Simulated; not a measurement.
{"formula": "ScRuIn3", "space_group": "Pm-3m", "property": "relaxed structure and formation energy", "method": {"name": "r²SCAN", "program": "dft", "known_error": "On alloys and other crystals with few anions or none in our tests, it missed measured formation enthalpies by 0.05 eV per atom and volumes by 1.5% on average. Its competing phases and elements may have used any of our builds. Put on one zero, their energies agreed within 0.13 meV per atom in nine of ten, but about one magnetic run in fifty ended in another state."}, "notes": ["A learned potential took the relaxation's first steps, and DFT finished it. No distortion of lower symmetry was looked for, except any that an order of spins or orbitals brings, so the crystal may be unstable against one.", "The hull is built from a list of measured and predicted phases of these elements, in the same method. Most of those were relaxed by a learned potential and then loosely by DFT, which in a few left the potential's cell as it was.", "In our tests the cohesive energies of 22 transition metals missed by 0.4 eV per atom on average, and a compound carries its elements' errors in proportion.", "The states at the Fermi level are averaged over about 0.1 eV.", "A label such as In1 counts that element's sites, in the structure's order.", "The formation energy is relative to hcp Sc (ferromagnetic in r²SCAN, unlike the real metal; the moments lower that metal by about 40 meV per Sc atom), hcp Ru and tetragonal In.", "Our list of phases has no other structure of this formula, so none was compared."], "structure": {"cell": {"a": 6.682}, "sites": [["Sc", "3c", 0, 0.5, 0.5], ["Ru", "3d", 0.5, 0, 0], ["In", "1b", 0.5, 0.5, 0.5], ["In", "8g", 0.225, 0.225, 0.225]], "relaxed_in": "r²SCAN", "before_relaxation": {"source": "a guess, made by putting other elements into a structure that a learned potential had relaxed, and scaling its cell", "space_group": "Pm-3m", "cell": {"a": 6.659}, "sites": [["Sc", "3c", 0, 0.5, 0.5], ["Ru", "3d", 0.5, 0, 0], ["In", "1b", 0.5, 0.5, 0.5], ["In", "8g", 0.219, 0.219, 0.219]]}}, "values": {"formation_energy_eV_per_atom": -0.368, "energy_above_hull_meV_per_atom": 30, "cohesive_energy_eV_per_atom": 3.87, "band_gap_eV": 0.0, "states_at_fermi_level_per_eV_per_atom": 0.29, "unenhanced_sommerfeld_coefficient_mJ_per_K2_per_mol_of_atoms": 0.68, "density_g_per_cm3": 8.19, "volume_Å3_per_atom": 19.89, "magnetic_order": "none", "dimensions_of_bonding": 3, "is_polar": false, "nearest_neighbours_Å": {"Ru–In": 2.81, "Sc–In": 3.0, "In–In": 3.01}, "neighbours": {"Sc": "10 In (8 at 3.00 and 2 at 3.34 Å) and 4 Ru at 3.34 Å", "Ru": "8 In at 2.81 Å and 4 Sc at 3.34 Å [cuboctahedron]", "In1": "8 In at 3.18 Å and 6 Sc at 3.34 Å", "In2": "3 Ru at 2.81 Å, 3 Sc at 3.00 Å and 4 In (3 at 3.01 and 1 at 3.18 Å)"}, "lowest_mixture_of_other_formulas": [{"formula": "RuIn3", "space_group": "P4_2/mnm", "share_of_atoms": 0.533, "formation_energy_eV_per_atom": -0.243, "structure_is_from": "the Materials Project"}, {"formula": "Sc2RuIn", "space_group": "P4/mmm", "share_of_atoms": 0.267, "formation_energy_eV_per_atom": -0.655}, {"formula": "ScIn2", "space_group": "Cmmm", "share_of_atoms": 0.2, "formation_energy_eV_per_atom": -0.467, "structure_is_from": "the Materials Project"}], "energy_above_that_mixture_meV_per_atom": 30}, "notes_on_the_results": {"notes": ["No lower state came from starting with parallel or opposed spins.", "Its electrons could fill whole bands, but these overlap the next by at least 1.14 eV."]}, "run_times": {"relaxation_and_ground_state": ["The learned potential PET-MAD, first guess at the structure, which DFT may not use (15 atoms): 12 s on 4 vCPUs (Intel Xeon).", "r²SCAN single point, 8 runs (15 atoms): from 8 s (108 k-points, light settings) to 17 s (108 k-points, spin-polarised, light settings) on 4 vCPUs, summing to 1.7 min.", "r²SCAN single point, 2 runs (30 atoms, spin-polarised, light settings): 12 s (4×4×4 k-mesh) and 24 s (64 k-points) on 16 vCPUs (AMD EPYC).", "r²SCAN relaxation (15 atoms, 128 k-points, 4 steps): 8 s on 16 vCPUs (AMD EPYC).", "r²SCAN single point with band energies (15 atoms, 256 k-points, bands at 48 k-points): 10 s on 16 vCPUs (AMD EPYC).", "Together these used 22 vCPU-minutes."]}}